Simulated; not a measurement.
{"formula": "RaReO4", "space_group": "I4_1/a", "property": "band gap", "method": {"name": "HSE06, without phonons or spin–orbit coupling", "program": "dft", "known_error": "In our one test on a magnet of a 4d or 5d metal HSE06's gap was about 2 eV wider than the measured one, and in 44 magnetic insulators of 3d metals it missed by 0.7 eV on average."}, "notes": ["Whether the gap is direct is judged in the zone of the magnetic cell, which is twice as large as the crystal's primitive cell and folds its bands.", "Spin–orbit coupling, which is left out, may change this gap.", "An atomic sphere holds only a third to three quarters of a 4d or 5d ion's spin.", "The remaining notes are on the crystal's structure and ground state.", "Nearly all the compounds of Ra from which the hull is built are copies of like elements' compounds, so a missing competing phase is likelier than usual.", "The magnetic orders were compared without spin–orbit coupling, which is strong on Re, and can change which is lowest.", "r²SCAN can choose the wrong magnetic order, or give one to a crystal that really has none."], "structure": {"origin_choice": 2, "cell": {"a": 5.792, "c": 12.955}, "sites": [["Ra", "4a", 0, 0.25, 0.125], ["Re", "4b", 0, 0.25, 0.625], ["O", "16f", 0.1056, -0.0007, 0.3099]], "relaxed_in": "r²SCAN", "starting_structure": "a guess, made by putting other elements into another crystal's structure, with its cell estimated from like compounds, by learned potentials and a fit to DFT's volumes"}, "values": {"band_gap_eV": 2.1, "gap_type": "indirect", "least_direct_gap_eV": 2.18, "band_gap_with_spin_orbit_eV": null, "sizes_of_the_largest_moments_within_atomic_spheres_μB": {"Re": 0.33}}, "ground_state": {"method": "r²SCAN", "program": "dft", "energy_above_hull_meV_per_atom": 0, "band_gap_eV": 0.96, "band_gap_with_spin_orbit_eV": 0.94, "magnetic_order": "antiferromagnetic"}, "notes_on_the_results": {"notes": ["HSE06 with spin–orbit coupling isn't set up here for magnets. The change that the coupling makes in r²SCAN would leave a gap of 2.08 eV, but what it does to this partly filled shell there needn't hold in HSE06."]}, "run_times": {"this_property": ["HSE06 single point with band energies (24 atoms, 12 k-points, bands at 3 k-points, spin-polarised): 50 s on 32 vCPUs (Intel Xeon)."]}}